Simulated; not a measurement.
{"formula": "Mg5Rh6Sb", "space_group": "Immm", "property": "optical response and colour of a metal", "method": {"name": "r²SCAN", "program": "dft", "known_error": "In our tests on 21 metals, its reflectance near 633 nm missed the measured one by 4 percentage points in the median, but by 19 to 28 in copper, TiN and AuAl₂, and in an earlier test by 38 in VN."}, "notes": ["The spectrum is that of independent particles, without local fields or spin–orbit coupling. The free electrons' damping isn't calculated, but taken as 0.1 eV. The transitions between bands are smeared by 0.1 eV, and their lifetimes, which would smooth peaks and dips, are left out.", "A reflectance is a flat surface's at normal incidence, and the colour is that of its mirror reflection in daylight. They and ε are means over polarisations. The film is free-standing and has that mean ε, and the sunlight is AM1.5G. The sphere is far smaller than the wavelength, and a value for a range is a mean over photon energy.", "The lowest plasmon is taken as the first energy at which ε₁ rises through zero with an ε₂ under 2, or under 5 if that zero is sharp. The strongest peak of energy loss can lie far higher. Over 8 eV ε₁ often grazes zero, so the plasmon can be many eV wide, and another zero could have counted. Its energy hasn't been tested against measurement."], "values": {"unscreened_plasma_energy_of_free_electrons_eV": 4.88, "least_unscreened_plasma_energy_over_polarisations_eV": 4.72, "polarisation_of_plasmon_and_onset": "none, as they are those of the mean ε", "lowest_plasmon_eV": 17.16, "interband_onset_eV": null, "reflectance_percent": {"450 nm": 52, "550 nm": 55, "633 nm": 57, "650 nm": 57}, "permittivity_at_633_nm": {"ε1": -4.5, "ε2": 17}, "interband_ε2": {"0.5 eV": 40, "0.75 eV": 32, "1 eV": 23, "1.25 eV": 18, "1.5 eV": 19, "2 eV": 17, "3 eV": 9.4, "5 eV": 7.1}, "plasmonic_quality_−ε1/ε2_at_633_nm": 0.26, "colour_CIELAB": {"L*": 79, "a*": 1, "b*": 3, "C*": 3}, "sunlight_absorbed_by_an_opaque_piece_percent": 40, "daylight_through_a_10_nm_film_percent": 29, "width_of_hyperbolic_range_eV": 0.0, "absorption_of_a_small_sphere_in_water_um2_per_um3": {"400 to 700 nm": 21, "700 to 1350 nm": 6.6}, "mean_interband_ε2_from_800_to_2500_nm": 25}, "structure": {"cell": {"a": 4.395, "b": 6.212, "c": 13.162}, "sites": [["Mg", "2a", 0, 0, 0], ["Mg", "4i", 0, 0, 0.3278], ["Mg", "4j", 0.5, 0, 0.1664], ["Rh", "4h", 0, 0.2444, 0.5], ["Rh", "8l", 0, 0.253, 0.1642], ["Sb", "2d", 0.5, 0, 0.5]], "relaxed_in": "r²SCAN", "starting_structure": "a calculated one from the Alexandria database"}, "ground_state": {"method": "r²SCAN", "program": "dft", "energy_above_hull_meV_per_atom": 0, "magnetic_order": "none"}, "notes_on_the_results": {"notes": ["The free electrons' plasma energy is 4.88 eV (4.9 along a, 5.0 along b and 4.7 along c). The mean ε₁ first rises through zero at 4.01 eV, but with an ε₂ of 5.2 that is too damped to count as a plasmon. The lowest zero that is sharp, or has little loss, is the plasmon at 17.16 eV.", "Up to 8 eV, the mean ε₂ of the transitions between bands has a local peak of 7.3 at 5.1 eV. It is already over 1 at 0.3 eV, the lowest energy that is looked at, so no onset is given. A clear window, in which it stays under 1 just above the plasmon, is looked for only where the plasmon lies under 5 eV.", "Between 0.5 and 5 eV, a small sphere of it in water absorbs with its most prominent peak at 3.86 eV, where its cross-section for each volume is 58 μm² per μm³ and ε is −0.74 + 5.2i. The sphere's plasmon needs ε₁ near −3.5 and a small ε₂.", "From 5.04 eV to 5.26 eV, ε₁ is negative for one polarisation and positive for another, and that is the widest of several such stretches. But to count as hyperbolic it has to be larger in size than ε₂ in both, and no such range is 0.05 eV wide. Within that stretch it comes nearest at 5.20 eV, where ε is −0.60 + 6.7i along a, 0.76 + 8.4i along b and 0.10 + 6.8i along c."]}, "run_times": {"this_property": ["r²SCAN single point with independent-particle optics (12 atoms, 320 k-points, 160-point k-mesh for the optics, 170 bands, k·p interpolation between the k-points): 3.0 min on 4 vCPUs (AMD EPYC)."]}}